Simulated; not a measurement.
{"formula": "Li3AuS2", "space_group": "Ibam", "property": "relaxed structure and formation energy", "method": {"name": "r²SCAN", "program": "dft", "known_error": "On compounds other than oxides and halides in our tests, it missed measured formation enthalpies by 0.06 eV per atom and volumes by 1.6% on average. Its competing phases and elements may have used any of our builds. Put on one zero, their energies agreed within 0.13 meV per atom in nine of ten, but about one magnetic run in fifty ended in another state."}, "notes": ["A learned potential took the relaxation's first steps, and DFT finished it. No distortion of lower symmetry was looked for, except any that an order of spins or orbitals brings, so the crystal may be unstable against one.", "The values with spin–orbit coupling rest on a further run, with no atom moved. All the others leave it out.", "The hull is built from a list of measured and predicted phases of these elements, in the same method. Most of those were relaxed by a learned potential and then loosely by DFT, which in a few left the potential's cell as it was.", "In our tests the cohesive energies of 22 transition metals missed by 0.4 eV per atom on average, and a compound carries its elements' errors in proportion.", "A label such as Li1 counts that element's sites, in the structure's order.", "The formation energy is relative to bcc Li, fcc Au and orthorhombic S₈.", "The gap in r²SCAN is typically 20 to 30% too narrow, by our tests.", "With spin–orbit coupling a gap in r²SCAN is usually too narrow, so it needn't be nearer the real one than the gap without."], "structure": {"cell": {"a": 5.786, "b": 11.268, "c": 6.295}, "sites": [["Li", "4a", 0, 0, 0.25], ["Li", "8g", 0, 0.2723, 0.25], ["Au", "4d", 0.5, 0, 0], ["S", "8j", 0.2069, 0.1411, 0]], "relaxed_in": "r²SCAN", "before_relaxation": {"source": "a measured one from the Crystallography Open Database", "space_group": "Ibam", "cell": {"a": 5.769, "b": 11.287, "c": 6.281}, "sites": [["Li", "4a", 0, 0, 0.25], ["Li", "8g", 0, 0.27, 0.25], ["Au", "4d", 0.5, 0, 0], ["S", "8j", 0.2075, 0.1405, 0]]}}, "values": {"formation_energy_eV_per_atom": -1.174, "energy_above_hull_meV_per_atom": 0, "cohesive_energy_eV_per_atom": 3.52, "band_gap_eV": 2.39, "gap_is_direct": true, "least_direct_gap_eV": 2.39, "density_g_per_cm3": 4.56, "volume_Å3_per_atom": 17.1, "magnetic_order": "none", "formation_energy_with_spin_orbit_eV_per_atom": -1.169, "band_gap_with_spin_orbit_eV": 2.17, "least_direct_gap_with_spin_orbit_eV": 2.17, "dimensions_of_bonding": 3, "is_polar": false, "nearest_neighbours_Å": {"Au–S": 2.32, "Li–S": 2.47}, "neighbours": {"Li1": "4 S at 2.54 Å [LiS₄ tetrahedron, angles 102 to 124°]", "Li2": "4 S (2 at 2.47 and 2 at 2.51 Å), 2 Li at 2.94 Å and 2 Au at 3.01 Å", "Au": "2 S at 2.32 Å (180° apart) and 4 Li at 3.01 Å", "S": "1 Au at 2.32 Å and 6 Li (2 at 2.47, 2 at 2.51 and 2 at 2.54 Å)"}, "shortest_distances_of_other_pairs_Å": {"Au–Au": 3.15}, "lowest_mixture_of_other_formulas": [{"formula": "Li2S", "space_group": "Fm-3m", "share_of_atoms": 0.5, "formation_energy_eV_per_atom": -1.511, "structure_is_from": "the Materials Project"}, {"formula": "LiAuS", "space_group": "Fddd", "share_of_atoms": 0.5, "formation_energy_eV_per_atom": -0.826, "structure_is_from": "the Materials Project"}], "energy_above_that_mixture_meV_per_atom": -6}, "measured": ["Measured at 153 K: a = 5.769 Å, b = 11.287 Å and c = 6.281 Å (Huang et al., Inorganic Chemistry, 2001; COD 4319430). The relaxed volume is 0.3% larger. In the measured cell, the relaxed fractional coordinates put every atom within 0.03 Å of its measured place.", "Measured: volume 17.04 Å³/atom (153 K, diffraction)."], "notes_on_the_results": {"notes": ["Through its 4 S, Li1 shares edges with 4 Li, and corners with 12 Li (Li–S–Li 100 to 162°). Through its 4 S, Li2 shares edges with 5 Li, and corners with 10 Li (Li–S–Li 100 to 162°). That count leaves out Au.", "Learned potentials relaxed some other structures of this formula and put them higher, and DFT didn't calculate them, so one may still be lower. The nearest are in space groups R-3c and P2_1/c, and are estimated to lie about 50 and 60 meV per atom higher.", "The relaxed crystal is itself among the listed phases, one from the Materials Project, and the Materials Project or the COD lists a sample in its space group.", "No moments survive from a start with parallel spins.", "The band gap is direct, at the zone-boundary point k = (0, 1, 0). Here k is in the reciprocal axes of the conventional cell."]}, "run_times": {"relaxation_and_ground_state": ["r²SCAN single point, 3 runs (12 atoms): from 5 s (32 k-points) to 10 s (200 k-points) on 4 vCPUs (AMD EPYC), summing to 23 s.", "r²SCAN relaxation (12 atoms, 48 k-points, 5 steps): 10 s on 4 vCPUs (AMD EPYC).", "r²SCAN single point with band energies, 2 runs (12 atoms, 48 k-points): 6 s (bands at 18 k-points) and 11 s (bands at 76 k-points) on 4 vCPUs (AMD EPYC).", "r²SCAN+SOC single point with band energies, 2 runs (12 atoms, 32 k-points): 7 s (bands at 9 k-points) and 10 s (with a search for the band edges over many further k-points) on 16 vCPUs (AMD EPYC).", "Together these used 7.9 vCPU-minutes."]}}